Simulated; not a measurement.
{"formula": "CsScSnF6", "space_group": "P3", "property": "relaxed structure and formation energy", "method": {"name": "r²SCAN", "program": "dft", "known_error": "On oxides and halides in our tests, it missed measured formation enthalpies by 0.07 eV per atom and volumes by 1% on average. Its competing phases and elements may have used any of our builds. Put on one zero, their energies agreed within 0.13 meV per atom in nine of ten, but about one magnetic run in fifty ended in another state."}, "notes": ["The values with spin–orbit coupling rest on a further run, with no atom moved. All the others leave it out.", "The hull is built from a list of measured and predicted phases of these elements, in the same method. Most of those were relaxed by a learned potential and then loosely by DFT, which in a few left the potential's cell as it was.", "In our tests the cohesive energies of 22 transition metals missed by 0.4 eV per atom on average, and a compound carries its elements' errors in proportion.", "A label such as F1 counts that element's sites, in the structure's order.", "Our list of phases has no other structure of this formula, so none was compared.", "The gap of a halide in r²SCAN is typically 25 to 35% too narrow, by our tests."], "structure": {"cell": {"a": 5.971, "c": 5.796}, "sites": [["Cs", "1a", 0, 0, 0], ["Sc", "1b", "1/3", "2/3", 0.4314], ["Sn", "1c", "2/3", "1/3", 0.4813], ["F", "3d", -0.0115, 0.4587, 0.2391], ["F", "3d", 0.112, 0.7604, 0.6046]], "relaxed_in": "r²SCAN", "before_relaxation": {"source": "a calculated one from the Alexandria database", "space_group": "P3", "cell": {"a": 6.082, "c": 5.952}, "sites": [["Cs", "1a", 0, 0, 0], ["Sc", "1b", "1/3", "2/3", 0.4514], ["Sn", "1c", "2/3", "1/3", 0.4953], ["F", "3d", 0.0032, 0.4424, 0.2603], ["F", "3d", 0.0857, 0.7177, 0.6315]]}}, "values": {"formation_energy_eV_per_atom": -3.343, "energy_above_hull_meV_per_atom": 68, "cohesive_energy_eV_per_atom": 4.81, "band_gap_eV": 5.11, "gap_is_direct": false, "least_direct_gap_eV": 5.26, "density_g_per_cm3": 3.81, "volume_Å3_per_atom": 19.88, "magnetic_order": "none", "formation_energy_with_spin_orbit_eV_per_atom": -3.339, "band_gap_with_spin_orbit_eV": 5.08, "least_direct_gap_with_spin_orbit_eV": 5.22, "dimensions_of_bonding": 3, "is_polar": true, "nearest_neighbours_Å": {"Sc–F": 1.95, "Sn–F": 2.19, "Cs–F": 2.95}, "neighbours": {"Cs": "9 F (3 at 2.95, 3 at 3.10 and 3 at 3.49 Å) [3 more F at 3.97 Å]", "Sc": "6 F (3 at 1.95 and 3 at 2.11 Å) [ScF₆ octahedron, angles 81 to 96°]", "Sn": "6 F (3 at 2.19 and 3 at 2.70 Å) [SnF₃ trigonal pyramid]", "F1": "1 Sc at 2.11 Å, 1 Sn at 2.19 Å (Sc–F–Sn 107°) and 2 Cs at 3.10 and 3.49 Å", "F2": "1 Sc at 1.95 Å, 1 Sn at 2.70 Å and 1 Cs at 2.95 Å"}, "shortest_distances_of_other_pairs_Å": {"Sc–Sn": 3.46}, "lowest_mixture_of_other_formulas": [{"formula": "CsSc3F10", "space_group": "Pmma", "share_of_atoms": 0.518, "formation_energy_eV_per_atom": -4.124, "structure_is_from": "the Materials Project"}, {"formula": "Cs2SnF6", "space_group": "P-3m1", "share_of_atoms": 0.333, "formation_energy_eV_per_atom": -3.016, "structure_is_from": "the Materials Project"}, {"formula": "SnF2", "space_group": "Pbcn", "share_of_atoms": 0.111, "formation_energy_eV_per_atom": -2.406, "structure_is_from": "our own calculations"}, {"formula": "Sn", "share_of_atoms": 0.037}], "energy_above_that_mixture_meV_per_atom": 68}, "notes_on_the_results": {"notes": ["DFT reaches this structure both by itself and after a learned potential has taken the relaxation's first steps. No distortion of lower symmetry was looked for, except any that an order of spins or orbitals brings, so the crystal may be unstable against one.", "Through its 6 F, Sc shares edges with 3 Sn. Through its 6 F, Sn shares edges with 3 Sc. That count leaves out Cs.", "The formation energy is relative to bcc Cs, hcp Sc (ferromagnetic in r²SCAN, unlike the real metal; the moments lower that metal by about 40 meV per Sc atom), grey Sn and F₂ molecules.", "The SnF₂ in the mixture lies 4 meV per atom below a measured form, which is in space group C2/c (COD 1523455).", "No moments survive from a start with parallel spins.", "The band gap is indirect, from a point near k = (0.33, 0.33, 0.46) to A. The least direct gap lies at M. Here k is in the reciprocal axes of the conventional cell."]}, "run_times": {"relaxation_and_ground_state": ["The learned potential PET-MAD, first guess at the structure, which DFT may not use (9 atoms): 9 s on 4 vCPUs (AMD EPYC).", "r²SCAN single point, 4 runs (9 atoms): from 9 s (4×4×4 k-mesh) to 26 s (300 k-points) on 4 vCPUs (Intel Xeon), summing to 68 s.", "r²SCAN relaxation, 2 runs (9 atoms, 4×4×4 k-mesh): 17 s (6 steps) and 22 s (7 steps) on 4 vCPUs (Intel Xeon).", "r²SCAN single point with band energies, 3 runs (9 atoms, 4×4×4 k-mesh): from 15 s (bands at 30 k-points) to 28 s (bands at 88 k-points) on 4 vCPUs (Intel Xeon), summing to 65 s.", "r²SCAN+SOC single point with band energies (9 atoms, 4×4×4 k-mesh, bands at 10 k-points): 7 s on 16 vCPUs (AMD EPYC).", "Together these used 14 vCPU-minutes."]}}